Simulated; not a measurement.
{"formula": "Sb2S3", "space_group": "Pnma", "property": "a dopant's or impurity's charge states, levels and formation energy", "of": {"defect": "Ca on Sb's site", "site": ["Sb", "4c", 0.029, 0.25, 0.1735]}, "series": ["Guests on Sb's site in Sb2S3 (Pnma)", "Ca on Sb's site in different crystals"], "results": {"r²SCAN+rVV10": {"method": {"name": "r²SCAN+rVV10 supercell at one k-point, searched from several starting structures in PBEsol, corrected for its size, and set against HSE06's band edges, with the energies of the states that are stable or nearly so from a larger supercell of 120 atoms at four k-points", "program": "VASP 6.6.1 for the supercells and the alignment of the band edges, and our DFT code for the host's permittivities, gap in HSE06 and competing phases, with our own scripts for the search, the relaxations and the size correction", "known_error": "As it's run here, 23 levels of single acceptors were 0.20 eV from measured ones on average, or 48% of their mean depth, and mostly too deep. It gave no value for 1 more, which may be the harder ones. The tests of the method as it's run here weren't blind: the calculation, and our rules for which values count, were refined after results on those cases had been seen, though nothing was fitted to them. With earlier builds and no larger supercell, a blind test missed our pass mark on 15 acceptors, whose depths were 0.20 eV from measured ones on average (75% of the mean depth), and mostly too large. Formation energies were checked only for 8 interstitial 3d metals in Si, and were 0.43 eV (16%) from measured ones on average, and mostly too low.", "formation_energies": "They are VASP's, all lowered by 0.02 eV, which is our DFT code's difference from it on single points at a charge of −1, each with its own elements. That is because VASP's PAW files here are lighter."}, "values": {"host_band_gap_in_HSE06_eV": 1.83, "stable_charges": [1, -1], "transition_levels": [{"charges": "+1/-1", "above_valence_band_eV": 0.48, "below_conduction_band_eV": 1.34}], "formation_energy_with_fermi_level_at_valence_band_top_eV": {"+1": 0.04, "-1": 1.01}, "formation_energy_with_fermi_level_in_mid_gap_eV": 0.09, "growth_for_these_energies": {"favours_the_defect": "most", "chemical_potentials_from_elements_at_0_K_eV": {"Ca": -4.95, "Sb": -0.8}, "in_equilibrium_with": ["elemental S", "solid Ca₂Sb₂S₅ from the Materials Project"]}}, "bader_charges": {"method": "Bader's partition of r²SCAN+rVV10's density in our DFT code, on VASP's structures and spins, in units of e. They are usually much smaller than formal charges.", "by_the_cell's_charge": {"+1": {"guest": 1.53, "atom_that_it_replaces": 1.28, "nearest_neighbours": [{"element": "S", "count": 7, "mean_charge": -0.82, "in_the_perfect_crystal": -0.86}]}, "−1": {"guest": 1.53, "atom_that_it_replaces": 1.28, "nearest_neighbours": [{"element": "S", "count": 7, "mean_charge": -0.96, "in_the_perfect_crystal": -0.86}]}}}, "second_code": {"method": "Our DFT code repeated the stable states in r²SCAN+rVV10 as single points on VASP's structures and spins, with its own PAW files and its own energies of the elements. It then searched each for a lower electronic state, with the spin free and the atoms held. The structures, the band edges, any change in a larger supercell and any hydrogen-like estimate are taken from the first calculation, so those aren't checked.", "levels_above_valence_band": {"(+1/−1)": {"VASP_eV": 0.48, "dft_eV": 0.48, "difference_as_percent_of_the_gap": -0.1}}, "formation_energy_from_the_elements_in_mid_gap": {"VASP_eV": -4.04, "dft_eV": -4.06, "difference_as_percent": -0.4}, "search_by_charge": {"+1": "It found no state more than 0.05 eV lower.", "−1": "It found no state more than 0.05 eV lower."}}}, "HSE06": {"method": {"name": "HSE06 supercell at one k-point, with the atoms relaxed from where r²SCAN+rVV10 left them after a search in PBEsol, and corrected for its size, with r²SCAN+rVV10's changes of energy in a larger supercell of 120 atoms at four k-points", "program": "Our DFT code, after the semilocal runs in VASP 6.6.1, with our own scripts for the search, the relaxations and the size correction", "known_error": "As it's run here, 22 levels of single acceptors were 0.12 eV from measured ones on average, or 29% of their mean depth. It gave no value for 2 more, which may be the harder ones. The tests of the method as it's run here weren't blind: the calculation, and our rules for which values count, were refined after results on those cases had been seen, though nothing was fitted to them."}, "values": {"host_band_gap_eV": 1.84, "stable_charges": [1, -1], "transition_levels": [{"charges": "+1/-1", "above_valence_band_eV": 0.54, "below_conduction_band_eV": 1.3}]}}, "DD-RSH-CAM": {"method": {"name": "DD-RSH-CAM supercell at one k-point, with the atoms relaxed from where r²SCAN+rVV10 left them after a search in PBEsol, and corrected for its size, with r²SCAN+rVV10's changes of energy in a larger supercell of 120 atoms at four k-points", "program": "Our DFT code, after the semilocal runs in VASP 6.6.1, with our own scripts for the search, the relaxations and the size correction", "known_error": "As it's run here, 20 levels of single acceptors were 0.53 eV from measured ones on average, or 122% of their mean depth, and mostly too deep. We count that as a miss. It gave no value for 4 more, which may be the harder ones. The tests of the method as it's run here weren't blind: the calculation, and our rules for which values count, were refined after results on those cases had been seen, though nothing was fitted to them."}, "values": {"host_band_gap_eV": 1.81, "stable_charges": [1, -1], "transition_levels": [{"charges": "+1/-1", "above_valence_band_eV": 0.53, "below_conduction_band_eV": 1.28}]}}}, "agreement": "The functionals r²SCAN+rVV10, HSE06 and DD-RSH-CAM agree that this defect can turn positive (a donor level) or negative (an acceptor level), and that it is stable at a charge of +1 and −1. A level counts here however deep it is, and needn't dope the crystal. The one level that can be compared is (+1/−1): r²SCAN+rVV10, HSE06 and DD-RSH-CAM put it 26%, 29% and 29% of the way up their gaps, and differ by 3% of the gap. These results aren't independent: the hybrids start from r²SCAN+rVV10's structures and spins, or from each other's, and try no other charge, and r²SCAN+rVV10 takes HSE06's band edges.", "formation_energy_from_the_elements_in_mid_gap": {"about": "The guest comes from its element at 0 K, and any atom that it replaces returns to its own, so no compound limits their chemical potentials. The Fermi level is in the middle of HSE06's gap, and each method has its own lowest charge there. The elements have r²SCAN's structures and magnetic orders in each method, but for weak moments and moves worth under 0.05 eV, and any change that r²SCAN found in a larger supercell is added in each. Unless it's noted otherwise, the r²SCAN and rev-vdW-DF2 values are VASP's, shifted by our DFT code's difference from it on single points in r²SCAN. The HSE06 value comes from the same code and supercells as its levels, with no dispersion forces. The rev-vdW-DF2 value comes from single points in VASP on r²SCAN's structures and spins, at each charge within 0.5 eV of the lowest in r²SCAN. HSE06's and rev-vdW-DF2's formation energies haven't been checked against measurements.", "r²SCAN+rVV10": {"program": "VASP, shifted towards our DFT code", "charge": -1, "energy_eV": -4.06}, "HSE06": {"program": "our DFT code", "charge": -1, "energy_eV": -3.88, "by_charge_with_fermi_level_at_valence_band_top_eV": {"+1": -4.03, "−1": -2.96}}, "rev-vdW-DF2": {"program": "VASP, shifted towards our DFT code", "charge": -1, "energy_eV": -3.7}, "agreement": {"on_the_sign": "they agree", "spread_eV": 0.36, "spread_as_percent_of_the_mean_size": 9}}, "explaining_quantities": {"about": "These are for the first supercell, and the charges that came out stable, except those whose energy is only an estimate. Each functional relaxes from the last one's structure, and stops once it's predicted to gain under 8 meV more (16 in r²SCAN, after its first step), so distances may be a few hundredths of an Å off its own minimum, or still the last one's. One k-point can split bonds that should be equal, by as much as 6% for a soft centre in a narrow gap, and so a splitting of that size doesn't show a real distortion. A guest's move off its site may be false too. Orbitals are Kohn–Sham ones at the supercell's one k-point, which misses the band edges, and count from that functional's own valence-band top with no correction for the cell's charge, so they aren't transition levels. The nearest atoms needn't all be bonded.", "host_band_edges_on_r²SCAN+rVV10's_structure_with_the_mean_potentials_aligned": {"r²SCAN+rVV10": {"valence_band_top_eV": 0.0, "conduction_band_bottom_eV": 1.45}, "HSE06": {"valence_band_top_eV": -0.23, "conduction_band_bottom_eV": 1.6}}, "host_static_permittivity_in_r²SCAN_principal_values": [11.1, 76.5, 126.2], "r²SCAN+rVV10": {"moments_and_shares": "within VASP's atomic spheres", "nearest_atoms_of_the_replaced_atom_Å": {"S": [2.53, 2.54, 2.55, 3.11, 3.13, 3.16]}, "by_charge": {"+1": {"nearest_atoms_Å": {"S": [2.79, 2.83, 2.87, 2.88, 2.88, 3.0, 3.0]}, "guest_off_its_site_Å": 0.7, "largest_move_of_a_host_atom_Å": 0.94, "the_cell's_moment_μB": 0, "highest_filled_orbital": {"eV": -0.13, "percent_on_the_guest": 0}, "lowest_empty_orbital": {"eV": 1.65, "percent_on_the_guest": 0}}, "-1": {"nearest_atoms_Å": {"S": [2.84, 2.85, 2.85, 2.93, 2.94, 2.96, 3.31]}, "guest_off_its_site_Å": 0.4, "largest_move_of_a_host_atom_Å": 0.17, "the_cell's_moment_μB": 0, "highest_filled_orbital": {"eV": -0.06, "percent_on_the_guest": 0}, "lowest_empty_orbital": {"eV": 1.83, "percent_on_the_guest": 0}}}}, "HSE06": {"moments_and_shares": "Hirshfeld's and Voronoi's, in our DFT code", "nearest_atoms_of_the_replaced_atom_Å": {"S": [2.51, 2.53, 2.53, 3.12]}, "by_charge": {"+1": {"nearest_atoms_Å": {"S": [2.79, 2.82, 2.87, 2.88, 2.88, 3.0, 3.02]}, "guest_off_its_site_Å": 0.71, "largest_move_of_a_host_atom_Å": 0.98, "the_cell's_moment_μB": 0, "highest_filled_orbital": {"eV": -0.18, "percent_on_the_guest": 0}, "lowest_empty_orbital": {"eV": 2.15, "percent_on_the_guest": 0}}, "-1": {"nearest_atoms_Å": {"S": [2.82, 2.84, 2.84, 2.94, 2.95, 2.96, 3.35]}, "guest_off_its_site_Å": 0.4, "largest_move_of_a_host_atom_Å": 0.19, "the_cell's_moment_μB": 0, "highest_filled_orbital": {"eV": -0.11, "percent_on_the_guest": 0}, "lowest_empty_orbital": {"eV": 2.25, "percent_on_the_guest": 0}}}}, "DD-RSH-CAM": {"moments_and_shares": "Hirshfeld's and Voronoi's, in our DFT code", "nearest_atoms_of_the_replaced_atom_Å": {"S": [2.51, 2.53, 2.53, 3.12]}, "by_charge": {"+1": {"nearest_atoms_Å": {"S": [2.79, 2.82, 2.87, 2.87, 2.88, 2.99, 3.02]}, "guest_off_its_site_Å": 0.71, "largest_move_of_a_host_atom_Å": 0.98, "the_cell's_moment_μB": 0, "highest_filled_orbital": {"eV": -0.19, "percent_on_the_guest": 0}, "lowest_empty_orbital": {"eV": 2.11, "percent_on_the_guest": 0}}, "-1": {"nearest_atoms_Å": {"S": [2.82, 2.84, 2.84, 2.94, 2.94, 2.96, 3.34]}, "guest_off_its_site_Å": 0.4, "largest_move_of_a_host_atom_Å": 0.18, "the_cell's_moment_μB": 0, "highest_filled_orbital": {"eV": -0.12, "percent_on_the_guest": 0}, "lowest_empty_orbital": {"eV": 2.24, "percent_on_the_guest": 0}}}}}, "structure": {"host": {"relaxed_in": "r²SCAN+rVV10", "relaxed_by": "our DFT code", "cell": {"a": 11.467, "b": 3.841, "c": 11.223}, "sites": [["Sb", "4c", 0.029, 0.25, 0.1735], ["Sb", "4c", 0.3524, 0.25, 0.9652], ["S", "4c", 0.0497, 0.25, 0.6223], ["S", "4c", 0.2047, 0.25, 0.3092], ["S", "4c", 0.3759, 0.25, 0.561]], "starting_structure": "a calculated one from the Materials Project"}, "defect_in_r²SCAN+rVV10": {"supercell_vectors_Å": [[0.0, 0.0, -11.223], [0.0, -11.467, 0.0], [-11.522, 0.0, 0.0]], "the_16_nearest_atoms_from_the_guest_by_charge_Å": {"+1": [["S", -1.82, 1.93, 0.85], ["S", 1.77, -0.32, -2.18], ["S", -0.11, -1.03, 2.67], ["S", -0.78, 2.66, -0.8], ["S", 1.94, 1.64, 1.36], ["S", -2.04, -0.27, -2.18], ["S", -0.12, -3.0, -0.08], ["Sb", 3.8, 0.62, 0.17], ["Sb", -3.97, 0.66, -0.08], ["Sb", 1.83, 0.14, 3.75], ["Sb", 1.93, 1.87, -3.22], ["Sb", -2.08, 2.02, -3.09], ["Sb", -0.06, -1.41, -4.1], ["Sb", 1.83, -3.72, 1.7], ["Sb", -2.07, -3.67, 1.7], ["Sb", -1.98, 0.07, 4.15]], "-1": [["S", -0.01, 2.43, -1.47], ["S", -2.03, 1.43, 1.39], ["S", 2.03, 1.43, 1.39], ["S", -0.02, -1.36, 2.59], ["S", 1.89, -0.51, -2.2], ["S", -1.91, -0.52, -2.2], ["S", 0.0, -3.3, -0.14], ["Sb", 3.87, 0.43, 0.16], ["Sb", -3.87, 0.43, 0.16], ["Sb", 1.85, 1.78, -3.11], ["Sb", -1.85, 1.78, -3.12], ["Sb", 1.92, -0.24, 3.87], ["Sb", -1.96, -0.24, 3.86], ["Sb", -0.02, -1.62, -4.08], ["Sb", 0.02, 4.08, 2.35], ["Sb", 1.95, -3.99, 1.63]]}}}, "notes": {"on all the methods": ["Charges from +1 to −1 were calculated, in a supercell of 60 atoms whose images lie 11.2 Å apart. There, at one mean-value k-point, away from Γ, VASP relaxed 44 defect structures with PBEsol, and then, with r²SCAN+rVV10, the best at each charge that the defect held. A relaxation stops, often at its first step in the second functional, once it is predicted to gain under 4 meV more in the first or 8 meV in the second (16 after its first step), and that gain is counted. One that runs out of steps may have up to 50 meV left. The size correction (after Kumagai and Oba) uses a static permittivity of 11 to 126 by axis. Of the structures in PBEsol, 16 began from random distortions on the reported site, at charges of +1 and −1, and ten of these came to no usable end. Where PBEsol left other forms near the best there, the lowest few were relaxed in r²SCAN+rVV10 too. Last, one in PBEsol began from the best structure of a nearby charge. That stage found no clearly lower state that is counted. Each of two sites of Sb had its own search through the charges. The numbers here are for the site Sb1, on which the defect costs least in r²SCAN+rVV10, to within 0.05 eV, at a charge of +1.", "The levels on the other site are only for information, and are from r²SCAN+rVV10's energies in the first supercell, counted from HSE06's valence-band top. On Sb2 it costs 0.09 eV more in mid-gap, and has (+1/−1) unsettled at 0.43 eV. So a lower state on another site may have been missed.", "This Ca has no valence electron left to give once the defect's charge is −1, so at +1 the further holes are on the host's atoms.", "Only the nearest neighbours are listed, so longer bonds may be left out.", "An element's sites are numbered in the order in which the structure lists them.", "Every value leaves out spin–orbit coupling, which in r²SCAN+rVV10 narrows the host's gap by 0.06 eV (4%).", "The host was relaxed with its symmetry kept. On a coarser k-mesh that both codes took, VASP's gap with the supercell's PAW files differs from our DFT code's in HSE06 by −0.042 eV (−2.3%), and in DD-RSH-CAM by −0.082 eV (−4.5%). The conduction-band bottom is set by our DFT code's gap, so depths below it from VASP's cells would change by as much against VASP's own.", "DD-RSH-CAM's share of exact exchange comes from the electronic permittivity in r²SCAN, and wasn't made self-consistent. Fitted to the screening in the random-phase approximation on r²SCAN's bands, its inverse range is 1.24 Å⁻¹.", "The search can still miss a lower structure. In 91 settled defects of a random sample, twelve further random starting structures at each charge that they held lowered the least energy at some Fermi level by over 0.1 eV in 11, in r²SCAN's first supercell. The median of those falls was 0.4 eV (17% of the gap), and the largest 1.9 eV. Counting unstable charges too, 27 of 424 states fell by over 0.1 eV. This record's values include no such further random structures.", "To scale any error here, 0.1 eV is 5.5% of this crystal's gap in HSE06. The tests and other runs of ours that the methods' notes cite mostly used earlier builds of the programs."], "on r²SCAN+rVV10": ["Aligned by the mean electrostatic potential, HSE06's valence-band top lies 0.23 eV below r²SCAN+rVV10's, and its conduction-band bottom 0.15 eV above r²SCAN+rVV10's, whose gap is 1.45 eV with the supercell's settings. Unless it is said below, a deep level stays put while those edges move, so its depth changes by that edge's shift.", "With r²SCAN+rVV10, VASP also relaxed the states that are stable or nearly so in a larger supercell, of 120 atoms whose images lie 16.0 Å apart, and corrected them likewise. That changed their energies by −0.06 eV at +1, −0.04 eV at 0 and −0.04 eV at −1. In that cell they and the perfect crystal were last relaxed with four k-points in place of one, which by itself changed their energies by up to 0.01 eV, except that a state with a trapped or a widely spread carrier kept one, and takes that change from a state without it. The results include those changes, while the structures are the first cell's. Any other charge takes the change of the nearest one that was repeated. Counting from the valence-band top, the first cell alone gave (+1/−1) at 0.48 eV.", "The level (+1/−1) takes more than one electron at once (negative U), and there the charge 0 lies 0.48 eV higher by a hydrogen-like estimate.", "At a charge of −1, it has 7 S at 2.84 to 3.31 Å, where Sb had 5 S at 2.53 to 3.12 Å, and lies 0.4 Å off the site. At a charge of +1, it has 7 S at 2.79 to 3.00 Å, where Sb had 4 S at 2.53 to 3.12 Å, and lies 0.7 Å off the site, and one S atom has moved 0.9 Å off its site, and two S have formed a bond of 2.08 Å.", "With the Fermi level less than 0.82 eV below the conduction-band bottom its energy is below zero, so it would form until it had pushed the Fermi level back.", "The chemical potentials rest on energies at 0 K in r²SCAN+rVV10, by our DFT code, of the elements, the host and any competing phases, each relaxed within its symmetry and searched for lower magnetic states in small cells. Those phases were picked from lists of known and predicted crystals by earlier calculations and learned potentials' estimates, so one may have been missed. Unmeasured cells that seem to be only the host with a little of the guest weren't counted."], "on HSE06": ["Our DFT code then relaxed the perfect cell and three of the defect's structures in HSE06, on the same lattice but without dispersion forces. The perfect cell's atoms moved by up to 0.03 Å, which gained 0.14 eV, and the defect's structures were given the same moves beforehand. The valence-band top and the gap of 1.84 eV are HSE06's by our DFT code for the crystal's own cell, whose atoms were relaxed likewise, but on a k-mesh and with its symmetry kept. That widened the gap by 0.01 eV.", "At each structure's end our DFT code searched for a lower electronic state, with the net spin free. The atoms were held in that search, so it can miss a state that is lower only once they have moved. For the states that count it found none more than 0.03 eV lower.", "With r²SCAN+rVV10, VASP also relaxed the states that are stable or nearly so in a larger supercell, of 120 atoms whose images lie 16.0 Å apart, and corrected them likewise. That changed their energies by −0.06 eV at +1, −0.04 eV at 0 and −0.04 eV at −1. In that cell they and the perfect crystal were last relaxed with four k-points in place of one, which by itself changed their energies by up to 0.01 eV, except that a state with a trapped or a widely spread carrier kept one, and takes that change from a state without it. HSE06 wasn't run in that cell, and its energies at those charges are given the same changes. Any other charge takes the change of the nearest one that was repeated.", "As the Fermi level rises through the gap, the defect's charge goes from +1 to −1. (+1/−1) lies 0.54 eV above the valence-band top and 1.30 eV below the conduction-band bottom. It takes more than one electron at once (negative U), and there the charge 0 lies 0.52 eV higher.", "Counting from the valence-band top, the study from r²SCAN+rVV10's energies, in HSE06's gap of 1.83 eV on r²SCAN's structure, has (+1/−1) at 0.48 eV.", "At a charge of −1, it has 7 S at 2.82 to 3.35 Å, where Sb had 5 S at 2.50 to 3.13 Å, and lies 0.4 Å off the site. At a charge of +1, it has 7 S at 2.79 to 3.02 Å, where Sb had 4 S at 2.50 to 3.13 Å, and lies 0.7 Å off the site, and one S atom has moved 1.0 Å off its site, and two S have formed a bond of 2.08 Å.", "The defect's own relaxation in HSE06 gained 0.03 eV at +1, 0.02 eV at 0 and 0.01 eV at −1."], "on DD-RSH-CAM": ["Our DFT code then relaxed the perfect cell and three of the defect's structures in DD-RSH-CAM, on the same lattice but without dispersion forces. The perfect cell's atoms moved by up to 0.03 Å, which gained 0.10 eV, and the defect's structures were given the same moves beforehand. The valence-band top and the gap of 1.81 eV are DD-RSH-CAM's by our DFT code for the crystal's own cell, whose atoms were relaxed likewise, but on a k-mesh and with its symmetry kept. That widened the gap by 0.01 eV. DD-RSH-CAM's share of exact exchange falls from 100% at short range to 9% at long range, which is the inverse of the crystal's electronic permittivity, and is half way between at 0.4 Å.", "At each structure's end our DFT code searched for a lower electronic state, with the net spin free. The atoms were held in that search, so it can miss a state that is lower only once they have moved. For the states that count it found none more than 0.03 eV lower.", "With r²SCAN+rVV10, VASP also relaxed the states that are stable or nearly so in a larger supercell, of 120 atoms whose images lie 16.0 Å apart, and corrected them likewise. That changed their energies by −0.06 eV at +1, −0.04 eV at 0 and −0.04 eV at −1. In that cell they and the perfect crystal were last relaxed with four k-points in place of one, which by itself changed their energies by up to 0.01 eV, except that a state with a trapped or a widely spread carrier kept one, and takes that change from a state without it. DD-RSH-CAM wasn't run in that cell, and its energies at those charges are given the same changes. Any other charge takes the change of the nearest one that was repeated.", "As the Fermi level rises through the gap, the defect's charge goes from +1 to −1. (+1/−1) lies 0.53 eV above the valence-band top and 1.28 eV below the conduction-band bottom. It takes more than one electron at once (negative U), and there the charge 0 lies 0.47 eV higher.", "Counting from the valence-band top, the study from r²SCAN+rVV10's energies, in HSE06's gap of 1.8 eV, has (+1/−1) at 0.48 eV. That puts (+1/−1) 1.34 eV below HSE06's conduction-band bottom.", "At a charge of −1, it has 7 S at 2.82 to 3.34 Å, where Sb had 5 S at 2.50 to 3.13 Å, and lies 0.4 Å off the site. At a charge of +1, it has 7 S at 2.79 to 3.02 Å, where Sb had 4 S at 2.50 to 3.13 Å, and lies 0.7 Å off the site, and one S atom has moved 1.0 Å off its site, and two S have formed a bond of 2.08 Å.", "The defect's own relaxation in DD-RSH-CAM gained 0.03 eV at +1, 0.01 eV at 0 and 0.01 eV at −1."]}, "run_times": ["HSE06 single point, with a search for lower states, in our DFT code (60 atoms): 132 s on 8 vCPUs (AMD EPYC).", "HSE06 relaxation, with a search for lower states, in our DFT code (60 atoms): 11 s on one H100.", "HSE06 band edges of the host in our DFT code, 2 runs (20 atoms): 21 to 49 s each on 16 vCPUs (AMD EPYC, Intel Xeon).", "HSE06 relaxation of the host's own cell in our DFT code (20 atoms): 162 s on 8 vCPUs (Intel Xeon).", "HSE06 relaxation, with a search for lower states, in our DFT code, 3 runs (60 atoms): 175 to 982 s each on 8 vCPUs (AMD EPYC).", "DD-RSH-CAM single point, with a search for lower states, in our DFT code (60 atoms): 189 s on 8 vCPUs (AMD EPYC).", "DD-RSH-CAM relaxation, with a search for lower states, in our DFT code, 4 runs (60 atoms): 157 to 1,215 s each on 8 vCPUs (AMD EPYC, Intel Xeon).", "DD-RSH-CAM band edges of the host in our DFT code, 2 runs (20 atoms): 25 to 55 s each on 16 vCPUs (AMD EPYC, Intel Xeon).", "DD-RSH-CAM relaxation of the host's own cell in our DFT code (20 atoms): 129 s on 8 vCPUs (AMD EPYC).", "HSE06 single point of a reference in our DFT code, 2 runs (1 to 2 atoms): 12 to 18 s each on 8 vCPUs (AMD EPYC).", "r²SCAN+rVV10 single point, with a search for lower states, in our DFT code, 3 runs (60 atoms): 43 to 126 s each on 8 vCPUs (Intel Xeon).", "r²SCAN+rVV10 single point of a reference in our DFT code, 2 runs (1 to 2 atoms): 4 to 6 s each on 8 vCPUs (Intel Xeon)."]}